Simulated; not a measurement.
{"formula": "Sr5Al2As6", "space_group": "Pbam", "property": "surface energy and band edges", "of": {"face": "(1 1 0)", "termination": "Al, with As at 0.42 Å beneath it as cut"}, "method": {"name": "r²SCAN+rVV10 on a slab, with HSE06 for the band edges that are marked so", "program": "dft", "known_error": "In our tests on ten faces, ionisation energies were on average 0.4 eV off in HSE06 and 0.8 in r²SCAN, and up to 1.1 and 1.7 too low (MgO), and seven faces' affinities 0.3 and 0.4 eV off on average, and up to 0.9 and 1.2; the surface energy is untested."}, "notes": ["The band edges given are the crystal's own.", "Broken As–As bonds may be left dangling, and a face that rebonds can have a far lower energy and other band edges.", "The surface stress is rough: in our test on one face of a metal, it went from 0.8 to 1.9 N/m with the mesh and the thickness.", "The cut breaks 12.9 Sr–As (3.11 to 3.26 Å), 2.6 Al–As (2.47 Å) and 2.6 As–As (2.52 Å) bonds per nm², for the two new faces together.", "The slab is bare and stoichiometric. A learned potential (PET-OMat) chose its cut and starting positions, from which r²SCAN+rVV10 relaxed it, with its middle held. A reconstruction may have been missed."], "caution": "Some of these results are doubtful; see the notes after them.", "structure": {"cell": {"a": 11.975, "b": 13.699, "c": 4.267}, "sites": [["Sr", "2a", 0, 0, 0], ["Sr", "4g", 0.0879, 0.2535, 0], ["Sr", "4g", 0.1747, 0.5118, 0], ["Al", "4h", 0.1741, 0.7094, 0.5], ["As", "4g", 0.1607, 0.8096, 0], ["As", "4h", 0.0097, 0.4085, 0.5], ["As", "4h", 0.1613, 0.1005, 0.5]], "relaxed_in": "r²SCAN+rVV10", "starting_structure": "a calculated one from the Alexandria database", "slab": {"atoms": 78, "thickness_A": 27.0, "surface_cell": {"a": 4.27, "b": 18.2, "gamma": 90.0}}}, "values": {"surface_energy_J_per_m2": 0.89, "ionisation_energy_eV": 4.38, "electron_affinity_eV": 3.88, "ionisation_energy_hse06_eV": 4.52, "electron_affinity_hse06_eV": 3.69, "work_function_eV": 4.52, "gap_at_face_eV": 0.0, "tensile_surface_stress_averaged_over_directions_N_per_m": 1.4, "outer_atoms_move_out_from_slab_middle_A": {"Al": -0.48}}, "ground_state": {"method": "r²SCAN+rVV10", "program": "dft", "energy_above_hull_meV_per_atom": 19, "magnetic_order": "none"}, "notes_on_the_results": {"notes": ["The face has states of its own at the Fermi level. Moments or a larger reconstruction could open a gap and lower the energy.", "In the slab's middle the Fermi level lies 0.1 eV under the crystal's gap. In a thick crystal, charge would pass between the face and the inside and bend the bands, so the ionisation energy and the affinity may be too low by about as much.", "HSE06 was run on a mesh that is coarse for a slab with no gap, so its band edges are less sure.", "Another cut of this face gives 0.81 J/m², as the mean of its two sides.", "Another cut of this face, which the learned potential puts about as low or lower, wasn't calculated to the end or failed a check.", "The remaining notes are on the crystal's structure and ground state.", "In r²SCAN+rVV10, a gap as narrow as this crystal's is often half the real one, or less."]}, "run_times": {"this_property": ["The learned potential PET-OMat, first guess at the structure, which DFT may not use (26 atoms): 8 s on 4 vCPUs (AMD EPYC).", "The learned potential PET-OMat, screening and relaxations of candidate slabs, 4 runs: from 83 s (at most 128 atoms, 1 face) to 9.7 min (at most 128 atoms, 13 faces) on 16 vCPUs (AMD EPYC), summing to 19 min.", "r²SCAN+rVV10 relaxation in a fixed cell, 14 runs (cell with vacuum): from 37 s (52 atoms, 6 k-points, 6 steps) to 13 min (156 atoms, 6 k-points, 5 steps) on 16 vCPUs, summing to 45 min.", "r²SCAN+rVV10 single point, 29 runs: from 20 s (52 atoms, 6 k-points, cell with vacuum) to 16 min (156 atoms, 21 k-points, cell with vacuum) on 16 vCPUs, summing to 76 min.", "r²SCAN+rVV10 single point with band energies, 4 runs: from 8 s (26 atoms, 32 k-points, bands at 1 k-point) to 16 min (156 atoms, 15 k-points, bands at 9 k-points, cell with vacuum) on 16 vCPUs, summing to 29 min.", "r²SCAN+rVV10 single point with band energies (26 atoms, 24 k-points, bands at 1 k-point): 15 s on 4 vCPUs (AMD EPYC).", "HSE06 single point with band energies (26 atoms, 12 k-points, bands at 3 k-points): 64 s on 32 vCPUs (Intel Xeon).", "HSE06 single point, 5 runs (cell with vacuum): from 3.6 min to 16 min (both of those: 104 atoms, 2 k-points) on 16 vCPUs, summing to 35 min.", "Together these used 55 vCPU-hours.", "These runs were for 6 cuts of its faces together."]}}